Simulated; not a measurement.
{"formula": "LaMnPdSi2", "space_group": "I-4m2", "property": "Bader charges", "method": {"name": "r²SCAN, with Bader's analysis of the density", "program": "our DFT code", "known_error": "In our tests on over 100 crystals, our DFT code's and VASP's mean charges of an element differed by 0.01 e in the median, and by about 0.3 e at most, in perchlorates, where our DFT code's match a calculation with all the electrons."}, "notes": ["A Bader charge is not an oxidation state: in a salt it's usually smaller, and in an alloy it also counts how the atoms share the space.", "Our own script averages the atoms' charges, and gives any maximum of the density on a bond between two like atoms of a non-metal or metalloid to those atoms.", "Electrons between the atoms, as in an electride, count as an atom's unless the density has a maximum there.", "The remaining notes are on the crystal's structure and ground state.", "r²SCAN can give a metal moments that are too large, or that the real one lacks, and can choose the wrong order."], "values": {"mean_charges_e": {"La": 1.52, "Mn": 0.54, "Pd": -0.89, "Si": -0.59}, "mean_basin_volumes_Å3": {"La": 21.0, "Mn": 13.4, "Pd": 20.2, "Si": 18.9}}, "structure": {"cell": {"a": 4.226, "c": 10.333}, "sites": [["La", "2a", 0, 0, 0], ["Mn", "2c", 0, 0.5, 0.25], ["Pd", "2d", 0, 0.5, 0.75], ["Si", "4e", 0, 0, 0.382]], "relaxed_in": "r²SCAN", "starting_structure": "a calculated one from the Open Quantum Materials Database"}, "ground_state": {"method": "r²SCAN", "program": "our DFT code", "energy_above_hull_meV_per_atom": 0, "magnetic_order": "ferromagnetic"}, "run_times": {"this_property": ["Our DFT code, r²SCAN single point with Bader charges (5 atoms, 12×12×12 k-mesh, spin-polarised): 88 s on 4 vCPUs (AMD EPYC)."]}}